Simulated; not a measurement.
{"formula": "Ba3Zn5In2O11", "space_group": "F-43m", "property": "pair of antisites", "of": {"defect": "In and Zn on each other's sites", "charge": 0}, "method": {"name": "r²SCAN supercell, relaxed in a fixed cell", "program": "dft", "known_error": "It wasn't checked against measurement; in our tests larger cells changed it by up to 0.52 eV, and may change it by more where the two atoms aren't neighbours or leave their sites."}, "notes": ["Two nearby atoms of unlike elements, from among Ba, In and Zn, were exchanged in a supercell of 84 atoms that repeats every 9.4 Å, and all atoms were relaxed in the fixed cell.", "Only the neutral defect was calculated, though in a crystal with a gap a charged one may cost less.", "An element's sites are numbered in the order in which the structure lists them.", "The remaining notes are on the crystal's structure and ground state.", "The gap of an oxide of Zn, Cd, In or tetravalent Sn in r²SCAN is often half the real one."], "structure": {"cell": {"a": 13.357}, "sites": [["Ba", "24f", 0.2061, 0, 0], ["Zn", "16e", 0.4169, 0.4169, 0.4169], ["Zn", "24g", 0.0818, 0.25, 0.25], ["In", "16e", 0.6651, 0.6651, 0.6651], ["O", "4a", 0, 0, 0], ["O", "4b", 0.5, 0.5, 0.5], ["O", "16e", 0.1584, 0.1584, 0.1584], ["O", "16e", 0.8315, 0.8315, 0.8315], ["O", "48h", 0.1656, 0.1656, 0.5024]], "relaxed_in": "r²SCAN", "starting_structure": "a measured one from the Crystallography Open Database"}, "values": {"energy_to_exchange_two_nearby_atoms_eV": 1.57}, "ground_state": {"method": "r²SCAN", "program": "dft", "energy_above_hull_meV_per_atom": 0, "magnetic_order": "none"}, "notes_on_the_results": {"notes": ["The cheapest pair is In–Zn2 (3.67 Å), whose exchange takes 1.57 eV.", "The mean distance to the atoms that were nearest to each site goes from 2.20 to 2.18 Å with Zn on In's site (6 O) and from 1.98 to 2.05 Å with In on Zn2's site (4 O).", "The crystal's gap in r²SCAN is 2.29 eV, and the swap leaves no level deep in it, and no free electrons or holes. Its filled levels lie up to about 0.1 eV above the valence band.", "A learned potential (PET-OMat) gave DFT its first guesses, and found no other low minimum by pushing the atoms around this pair, leaving aside any in which it goes back. Also relaxed: In–Zn1 (3.66 Å), 0.48 eV higher. Further pairs were relaxed only with that potential, which puts Ba–In (3.56 Å), Ba–Zn2 (3.56 Å) and Ba–Zn1 (3.22 Å) higher, though it can misrank them."]}, "run_times": {"this_property": ["The learned potential PET-OMat, relaxations of a supercell with an antisite pair (84 atoms, 5 defect positions): 64 s on 16 vCPUs (AMD EPYC).", "r²SCAN relaxation in a fixed cell, 3 runs (84 atoms, 4 k-points): from 19 s (5 steps) to 56 s (4 steps) on 16 vCPUs, summing to 1.9 min.", "r²SCAN single point, 5 runs (84 atoms): from 43 s (4 k-points, spin-polarised) to 68 s (18 k-points) on 16 vCPUs (Intel Xeon), summing to 4.4 min.", "r²SCAN single point, 2 runs (42 atoms): 9 s (2×2×2 k-mesh) and 55 s (36 k-points) on 4 vCPUs.", "Together these used 2.0 vCPU-hours.", "Its runs, timed or not, include those on the perfect crystal."]}}